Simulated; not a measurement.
{"formula": "IrIn2", "space_group": "Fddd", "property": "lattice thermal conductivity", "of": {"temperature_K": 300}, "method": {"name": "harmonic phonons by finite displacements in r²SCAN", "program": "Our DFT code for the forces and phonopy 4.13 for the interpolation, with our own scripts for the force constants and sums", "known_error": "In our tests of r²SCAN, 11 of 136 crystals with a measured structure had an imaginary mode, and in 7 crystals whose lowest mode was at 20i to 73i cm⁻¹, VASP's lay within 9 cm⁻¹ of it."}, "notes": ["The electrons are smeared by 0.15 eV, which weakens any anomaly that comes from the Fermi surface.", "In a metal an imaginary mode can depend on the functional: in our test on a compound without moments, one of about 70i cm⁻¹ in r²SCAN was a real 75 in PBEsol.", "The k-points can move a metal's low modes far: in our tests a denser mesh raised one by half in one metal, and made a large imaginary one real in another.", "The values leave out spin–orbit coupling.", "The remaining notes are on the crystal's structure and ground state.", "A real form can lie above another if it is made at high pressure or temperature. DFT can also misrank two forms, as r²SCAN puts rutile above anatase, and hcp Co above bcc."], "caution": "Some of these results are doubtful; see the notes after them.", "values": {"conductivity_W_per_m_K": null}, "structure": {"origin_choice": 2, "cell": {"a": 5.361, "b": 9.902, "c": 18.062}, "sites": [["Ir", "16g", 0.125, 0.125, 0.2563], ["In", "16f", 0.125, 0.2793, 0.125], ["In", "16g", 0.125, 0.125, 0.5389]], "relaxed_in": "r²SCAN", "starting_structure": "a calculated one from the Materials Project"}, "ground_state": {"method": "r²SCAN", "program": "our DFT code", "energy_above_hull_meV_per_atom": 29, "magnetic_order": "none"}, "notes_on_the_results": {"notes": ["No conductivity was calculated, since the Boltzmann equation needs every phonon to be real.", "There are imaginary modes at 1 of the 5 wavevectors that were calculated. The lowest calculated mode is 28i cm⁻¹ at Γ. It has 54% of its kinetic energy on Ir and 46% on In. Ir moves furthest. So the crystal, as calculated, would distort at 0 K, unless zero-point motion prevents it. Heat can make such a structure stable, which harmonic phonons can't show.", "The remaining notes are on the crystal's structure and ground state.", "The crystal lies 29 meV per atom above another structure of this formula, one from Alexandria in space group Fm-3m."]}, "run_times": {"this_property": ["Our DFT code, r²SCAN single point, 67 runs: from 16 s (12 atoms, 648 k-points) to 2.4 min (24 atoms, 324 k-points) on 16 vCPUs (AMD EPYC), summing to 65 min.", "phonopy, phonon spectrum and thermal properties from given force constants (12 atoms): 3 s on 4 vCPUs (AMD EPYC).", "phonopy, phonon density of states from given force constants (12 atoms): 2 s on 4 vCPUs (AMD EPYC).", "Together these used 17 vCPU-hours."]}}